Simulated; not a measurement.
{"formula": "ScIr3B3", "space_group": "P6_3/m", "property": "Bader charges", "method": {"name": "r²SCAN, with Bader's analysis of the density", "program": "our DFT code", "known_error": "In our tests on over 100 crystals, our DFT code's and VASP's mean charges of an element differed by 0.01 e in the median, and by about 0.3 e at most, in perchlorates, where our DFT code's match a calculation with all the electrons."}, "notes": ["A Bader charge is not an oxidation state: in a salt it's usually smaller, and in an alloy it also counts how the atoms share the space.", "Our own script averages the atoms' charges, and gives any maximum of the density on a bond between two like atoms of a non-metal or metalloid to those atoms.", "Electrons between the atoms, as in an electride, count as an atom's unless the density has a maximum there.", "The values leave out spin–orbit coupling."], "values": {"mean_charges_e": {"Sc": 1.7, "Ir": -0.77, "B": 0.2}, "mean_basin_volumes_Å3": {"Sc": 8.9, "Ir": 18.8, "B": 6.6}}, "structure": {"cell": {"a": 7.432, "c": 3.562}, "sites": [["Sc", "2c", "1/3", "2/3", 0.25], ["Ir", "6h", 0.3301, 0.0688, 0.25], ["B", "6h", 0.4451, 0.3926, 0.25]], "relaxed_in": "r²SCAN", "starting_structure": "a calculated one from the Alexandria database"}, "ground_state": {"method": "r²SCAN", "program": "our DFT code", "energy_above_hull_meV_per_atom": 103, "magnetic_order": "none"}, "run_times": {"this_property": ["Our DFT code, r²SCAN single point with Bader charges (14 atoms, 686 k-points): 15 s on 16 vCPUs (AMD EPYC)."]}}